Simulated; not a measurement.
{"formula": "Cu2CdGeSe3S", "space_group": "Cm", "property": "surface energy and band edges", "of": {"face": "(0 1 0)", "terminations": ["half a plane of CuSe, with CuSe at 0.27 Å beneath it as cut", "half a plane of CuSe, with CdGeSeS at 1.89 Å beneath it as cut"]}, "method": {"name": "r²SCAN on a slab, with HSE06 for the band edges that are marked so", "program": "dft", "known_error": "In our tests on ten faces, ionisation energies were on average 0.4 eV off in HSE06 and 0.8 in r²SCAN, and up to 1.1 and 1.7 too low (MgO), and seven faces' affinities 0.3 and 0.4 eV off on average, and up to 0.9 and 1.2; the surface energy is untested."}, "notes": ["The band edges given are the crystal's own.", "Broken Ge–Se bonds may be left dangling, and a face that rebonds can have a far lower energy and other band edges.", "The surface stress is rough: in our test on one face of a metal, it went from 0.8 to 1.9 N/m with the mesh and the thickness.", "The cut leaves half of one plane on each side, and a face that ends in a whole plane can have very different values.", "The cut breaks 5.7 Cu–Se (2.42 to 2.43 Å), 3.4 Cd–Se (2.65 Å), 1.1 Cu–S (2.27 Å) and 1.1 Ge–Se (2.39 Å) bonds per nm², for the two new faces together.", "The slab's two sides differ, so its energy and stress are their means, and any pair of numbers is in the order of the terminations.", "The slab is bare and stoichiometric. A learned potential (PET-OMat) chose its cut and starting positions, from which r²SCAN relaxed it, with its middle held. A reconstruction may have been missed.", "The remaining notes are on the crystal's structure and ground state.", "r²SCAN puts Cu's and Ag's filled d levels too high, so such a compound's gap is typically 0.6 to 1.1 eV too narrow, and can close."], "caution": "Some of these results are doubtful; see the notes after them.", "values": {"mean_surface_energy_J_per_m2": 0.53, "ionisation_energy_eV": [5.49, 5.48], "electron_affinity_eV": [5.19, 5.18], "ionisation_energy_hse06_eV": [5.97, 5.99], "electron_affinity_hse06_eV": [4.95, 4.97], "work_function_eV": [5.52, 5.52], "mean_tensile_surface_stress_averaged_over_directions_N_per_m": 0.3, "outer_atoms_move_out_from_slab_middle_A": [{"Se": 0.31, "Cu": -0.53}, {"Se": 0.2, "Cu": -0.85}]}, "structure": {"cell": {"a": 8.054, "b": 8.074, "c": 6.76, "beta": 126.05}, "sites": [["Cu", "4b", 0, 0.2356, 0], ["Cd", "2a", 0.4869, 0, 0.4781], ["Ge", "2a", 0.9993, 0, 0.4831], ["Se", "2a", 0.6307, 0, 0.2102], ["Se", "4b", 0.1311, 0.2315, 0.757], ["S", "2a", 0.0929, 0, 0.2239]], "relaxed_in": "r²SCAN", "starting_structure": "a calculated one from the Open Quantum Materials Database", "slab": {"atoms": 80, "thickness_A": 20.2, "surface_cell": {"a": 8.05, "b": 10.93, "gamma": 89.5}}}, "ground_state": {"method": "r²SCAN", "program": "dft", "energy_above_hull_meV_per_atom": 9, "magnetic_order": "none"}, "notes_on_the_results": {"notes": ["Relaxing moves Cu atoms by up to 1.1 Å, so the values are of a face that has rearranged, and may no longer end as it was cut.", "The slab has no gap, because its faces have states of their own or charge passes between them. Moments or a larger reconstruction could open a gap and lower the energy.", "HSE06 was run on a mesh that is coarse for a slab with no gap, so its band edges are less sure.", "Another cut of this face gives 0.51 J/m², as the mean of its two sides.", "Another cut of this face gives 0.54 J/m²."]}, "run_times": {"this_property": ["The learned potential PET-OMat, first guess at the structure, which DFT may not use (8 atoms): 13 s on 4 vCPUs (AMD EPYC).", "The learned potential PET-OMat, screening and relaxations of candidate slabs, 3 runs (at most 128 atoms): from 57 s (1 face) to 4.6 min (13 faces) on 16 vCPUs (AMD EPYC), summing to 6.7 min.", "r²SCAN single point, 26 runs: from 17 s (16 atoms, 108 k-points) to 6.2 min (80 atoms, 35 k-points, cell with vacuum) on 16 vCPUs (AMD EPYC), summing to 48 min.", "r²SCAN single point, 5 runs: from 21 s (8 atoms, 175 k-points) to 46 s (8 atoms, 225 k-points) on 4 vCPUs (AMD EPYC), summing to 3.0 min.", "r²SCAN relaxation in a fixed cell, 12 runs (cell with vacuum): from 31 s (24 atoms, 16 k-points, 5 steps) to 6.8 min (80 atoms, 20 k-points, 7 steps) on 16 vCPUs (AMD EPYC), summing to 23 min.", "r²SCAN single point with band energies, 3 runs (cell with vacuum): from 72 s (32 atoms, 25 k-points, bands at 38 k-points) to 3.0 min (64 atoms, 15 k-points, bands at 17 k-points) on 16 vCPUs (AMD EPYC), summing to 5.6 min.", "r²SCAN single point with band energies, 2 runs (8 atoms, bands at 1 k-point): 16 s (80 k-points) and 17 s (5×5×5 k-mesh) on 4 vCPUs (AMD EPYC).", "HSE06 single point with band energies (8 atoms, 80 k-points, bands at 1 k-point): 23 s on 16 vCPUs (AMD EPYC).", "HSE06 single point, 5 runs (cell with vacuum): from 67 s (24 atoms, 9 k-points) to 6.4 min (48 atoms, 6 k-points) on 16 vCPUs (AMD EPYC), summing to 14 min.", "Together these used 26 vCPU-hours.", "These runs were for 6 cuts of its faces together."]}}